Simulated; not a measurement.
{"formula": "Tm(SO4)(OH)", "space_group": "P2_1/c", "property": "lattice thermal conductivity", "of": {"temperature_K": 300}, "method": {"name": "the phonons' Boltzmann equation with three-phonon, four-phonon and isotope scattering, and wave-like tunnelling between branches, on forces from r²SCAN", "program": "Our DFT code, phono3py 4.13 and FourPhonon 1.3, with our own scripts for the force constants", "known_error": "In our test of r²SCAN near 300 K on 44 crystals that are bonded in three dimensions, it lay typically 13% above single crystals' measured values and 50% above polycrystals', and one in ten was off by a factor of 2. None of those was a metal or a magnet, or held hydrogen."}, "notes": ["The conductivity is a mean over directions, for the perfect lattice as it is at 0 K, whether or not that survives to this temperature.", "The force constants were fitted to the forces in 70 randomly displaced supercells, with Born charges found by perturbation theory in our DFT code with r²SCAN.", "The strongest bonds set the cubic forces' share, which says little of a loosely held atom.", "The carriers' medians are weighted by the heat that each mode carries, and that of the free path needn't be the product of the other two. These medians follow whichever modes still carry the heat, so more scattering can raise them.", "Branches are counted from the lowest at each wavevector.", "The phonons' mesh has 45 wavevectors, and a listed mode's share of the heat is that of all its equivalent wavevectors together. The modes nearest Γ also stand for the longer waves that the mesh misses, so their shares, and those of the lowest frequencies, depend on the mesh.", "Tunnelling between branches is in the conductivity, and is left out of the shares of the heat and of the medians.", "The 4f levels of Tm, which scatter phonons and hold heat in a real crystal, are left out.", "Hydrogen's zero-point motion is large, and its effect on the force constants is left out. In our test, r²SCAN gave LiH 1.5 times its measured conductivity, and NaH 3 times a pressed pellet's.", "An element's sites are numbered in the order in which the structure lists them.", "Wavevectors q are in the reciprocal axes of the conventional cell.", "Our tests of these vibrations against measurement had no crystal with a partly filled 4f shell in the core.", "The remaining notes are on the crystal's structure and ground state.", "Tm is calculated as trivalent, with its 4f electrons held in the core, so their moment and levels are left out. Its PAW file is pslibrary's, regenerated with an added f projector that was set by agreement with VASP.", "Tm's empty 4f level may really lie below the conduction band, and narrow the gap.", "The gap in r²SCAN is usually too narrow, unless a real 4f level lies inside it."], "structure": {"cell": {"a": 7.862, "b": 10.849, "c": 10.793, "beta": 132.26}, "sites": [["Tm", "4e", 0.214, 0.0624, 0.3725], ["Tm", "4e", 0.2781, 0.5731, 0.5905], ["H", "4e", 0.0411, 0.1186, 0.8775], ["H", "4e", 0.448, 0.5866, 0.1416], ["S", "4e", 0.1347, 0.1688, 0.6357], ["S", "4e", 0.4117, 0.6923, 0.3673], ["O", "4e", 0.0311, 0.5432, 0.6305], ["O", "4e", 0.0497, 0.593, 0.9007], ["O", "4e", 0.1003, 0.2009, 0.1602], ["O", "4e", 0.1231, 0.1696, 0.494], ["O", "4e", 0.2333, 0.6275, 0.354], ["O", "4e", 0.3166, 0.7421, 0.2041], ["O", "4e", 0.3579, 0.1214, 0.7849], ["O", "4e", 0.4037, 0.1054, 0.0741], ["O", "4e", 0.4858, 0.011, 0.358], ["O", "4e", 0.5004, 0.7053, 0.9858]], "relaxed_in": "r²SCAN", "starting_structure": "a measured one from the Crystallography Open Database"}, "values": {"conductivity_W_per_m_K": 1.8, "conductivity_by_axis_W_per_m_K": {"a": 1.9, "b": 1.6, "c": 2.0}, "isotopically_pure_conductivity_W_per_m_K": 1.9, "conductivity_in_100_nm_grains_W_per_m_K": 1.5, "conductivity_by_axis_within_one_100_nm_grain_W_per_m_K": {"a": 1.6, "b": 1.3, "c": 1.7}, "frequency_below_which_heat_is_carried_in_100_nm_grains_cm-1": {"50%": 53, "90%": 182}, "percent_of_heat_by_the_lowest_three_branches_in_100_nm_grains": 62, "lattice_thermal_diffusivity_mm2_per_s": 0.76, "isochoric_heat_capacity_MJ_per_m3_K": 2.42, "heat_carriers": {"median_free_path_nm": 25, "median_speed_km_per_s": 2.3, "median_lifetime_ps": 7.8, "percent_of_heat_capacity_that_carries_half_the_heat": 0.52}, "frequency_below_which_heat_is_carried_cm-1": {"50%": 47, "90%": 161}, "percent_of_heat_by_frequency_cm-1": {"0 to 50": 57, "50 to 75": 20, "75 to 100": 6, "100 to 125": 4, "125 to 150": 2, "150 to 175": 2, "175 to 200": 2, "200 to 225": 1, "over 225": 5}, "percent_of_heat_by_branch": {"1": 24, "2": 34, "3": 12, "4": 3, "5": 3, "6": 1, "7 to 192": 23}, "modes_that_carry_the_most_heat": [{"branch": 2, "at": "q = (1/5, 0, 0)", "equivalent_wavevectors": 2, "frequency_cm-1": 35, "speed_km_per_s": 2.9, "lifetime_ps": 22, "percent_of_heat": 7.2}, {"branch": 2, "at": "q = (0, 1/3, 0)", "equivalent_wavevectors": 2, "frequency_cm-1": 33, "speed_km_per_s": 3.0, "lifetime_ps": 20, "percent_of_heat": 6.3}, {"branch": 1, "at": "q = (1/5, 0, −1/3)", "equivalent_wavevectors": 2, "frequency_cm-1": 29, "speed_km_per_s": 2.8, "lifetime_ps": 21, "percent_of_heat": 5.3}, {"branch": 2, "at": "q = (1/5, 1/3, −1/3)", "equivalent_wavevectors": 4, "frequency_cm-1": 41, "speed_km_per_s": 2.6, "lifetime_ps": 12, "percent_of_heat": 5.0}, {"branch": 2, "at": "q = (1/5, 0, −1/3)", "equivalent_wavevectors": 2, "frequency_cm-1": 34, "speed_km_per_s": 3.0, "lifetime_ps": 16, "percent_of_heat": 4.7}, {"branch": 2, "at": "q = (1/5, 1/3, 0)", "equivalent_wavevectors": 4, "frequency_cm-1": 47, "speed_km_per_s": 2.8, "lifetime_ps": 9.0, "percent_of_heat": 4.5}, {"branch": 3, "at": "q = (1/5, 0, 0)", "equivalent_wavevectors": 2, "frequency_cm-1": 55, "speed_km_per_s": 3.9, "lifetime_ps": 7.6, "percent_of_heat": 4.3}, {"branch": 3, "at": "q = (1/5, 0, −1/3)", "equivalent_wavevectors": 2, "frequency_cm-1": 53, "speed_km_per_s": 4.5, "lifetime_ps": 5.9, "percent_of_heat": 3.9}], "heat_capacity_weighted_anharmonic_linewidth_percent_of_frequency": 2.5, "cubic_forces_at_classical_thermal_displacements_percent_of_harmonic": 13, "four_phonon_percent_of_heat_carrying_phonons_scattering": 13, "tunnelling_percent_of_conductivity": 22}, "ground_state": {"method": "r²SCAN", "program": "our DFT code", "energy_above_hull_meV_per_atom": 0, "magnetic_order_without_4f_moments": "none"}, "notes_on_the_results": {"notes": ["The conductivity would be 14% higher without four-phonon scattering, and unchanged in the relaxation-time approximation.", "Our own correction for the longest sound waves, which phono3py's mesh samples poorly, gives 20% of the conductivity.", "The grains' walls are taken to scatter every phonon. The conductivity in grains includes 0.41 W/(m K) of tunnelling, which was calculated again with the walls' scattering added to the modes' widths. The values by axis within one grain include tunnelling.", "Tunnelling isn't calculated again for the mean values without four-phonon scattering and with one isotope of each element, but is held at 0.41 W/(m K).", "By the fitted force constants, the lowest optical mode at Γ is 52 cm⁻¹, with 83% of its kinetic energy on Tm (73% on Tm1 and 10% on Tm2) and 13% on O; and the lowest mode of the waves that double the cell, at q = (0, 1/2, 0), is 37 cm⁻¹, with 68% of its kinetic energy on Tm (35% on Tm1 and 33% on Tm2) and 23% on O. Under 40 cm⁻¹ the fit can be off by tens of cm⁻¹, and can hide a weak instability. A mode can be low because its atoms are heavy, so these shares needn't show which atom is held most loosely.", "A separate calculation of its harmonic spectrum, by frozen waves, found no imaginary mode at its own wavevectors."]}, "run_times": {"this_property": ["Drawing of randomly displaced supercells: 14 s on 4 vCPUs (AMD EPYC).", "Our DFT code, r²SCAN single point, 74 runs: from 21 s (192 atoms, 2 k-points) to 3.1 min (320 atoms, 4 k-points) on 16 vCPUs, summing to 76 min.", "Our DFT code, r²SCAN DFPT permittivity and Born charges with their ground state (64 atoms, 16 k-points): 6.8 min on 16 vCPUs (Intel Xeon).", "phono3py and FourPhonon, phonon Boltzmann transport with three-phonon scattering and randomly sampled four-phonon processes, after a fit of force constants to given forces (64 atoms, 45 three-phonon q-points): 29 min on 32 vCPUs (AMD EPYC).", "Together these used 38 vCPU-hours."]}}